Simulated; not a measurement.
{"material": "amorphous B₅₈H₃₃Si₉ at 1.526 g/cm³", "family": "covalent amorphous films", "design": {"base": "B", "second": "Si", "second_percent": 9, "third": "H", "third_percent": 33, "fourth": null, "fourth_percent": 0, "packing": 74}, "nominal_atomic_percent": {"B": 58.0, "H": 33.0, "Si": 9.0}, "method": "Learned potentials (NEPs) cooled 6 melts of about 130 atoms (starting temperature 2000 to 2500 K) at 4.7 to 71 K/ps, at the design's density. Of several coolings of each, the amorphous one of lowest energy was annealed by the learned potential PET-MAD. The amorphous ones were 6 from NEP89. r²SCAN+rVV10 then relaxed each glass's atoms at 0 K. Springs hindered gas molecules from forming while it was hot, and where there is Si they also hinder any O from bonding to C or H. The density is an input. So fast a quench leaves far more dangling bonds than a real film has, and the composition may really crystallise or unmix. VASP then calculated the cells in r²SCAN+rVV10 at one k-point, without spin. A cell counts as relaxed if no force is over 0.15 eV/Å. A learned potential proposes how the ions follow a strain or a field, and directions in which it slides are pinned. That can leave one cell's modulus a fifth too high. The moduli are Voigt's averages, an upper bound. Neighbours are counted within 0.4 Å of the sum of their covalent radii but not across four-membered rings, and their means are over the atoms other than hydrogen. The mean bond length averages each kind of bond's median, and leaves out bonds to hydrogen. The formation energy is from the elements' crystals and molecules, whose runs had their own cutoff and k-meshes, with no correction. The electrons' responses are plain r²SCAN's. The spectrum is of independent electrons on a finer mesh, with the empty bands raised by HSE06's shift. The index is at 633 nm, from ε∞ in a finite field, with that spectrum's dispersion. A defect's absorption can pull a cell's index below √ε∞.", "check_against_measurements": {"summary": "Against measurements on deposited films, at their measured densities, this method's mean error, and its root-mean-square error in a change, were: Young's modulus 15% high and 31% (9 cases, and 4 with no value); index 31% high and 76% (10 cases, and 7 with no value); dielectric constant κ 4% low and 23% (13 cases, and 1 with no value). Over amorphous materials of all sorts, they were 1% high and 2% for 50 bond lengths, and 1% high and 13% for 53 coordination numbers. The index did no better than predicting no change. No formation energy or thermal conductivity was compared.", "properties": {"Young's modulus": {"bar": "missed, with an error in a change of 31%, against a bar of 22% and 143% for predicting no change", "least_change_taken_as_resolved": "37%"}, "dielectric constant κ": {"bar": "missed, with an error in a change of 23%, against a bar of 15% and 40% for predicting no change", "least_change_taken_as_resolved": "27%"}, "mean bond length": {"bar": "missed, with an error in a change of 2.7% among films, against a bar of 2% and 22% for predicting no change", "least_change_taken_as_resolved": "4%"}, "mean coordination number": {"bar": "missed, with an error in a change of 13% (15% among films), against a bar of 10% and 69% for predicting no change", "least_change_taken_as_resolved": "17%"}}, "failed": {"refractive index": "an error in a change of 76%, against a bar of 3.5% and 18% for predicting no change"}}, "density_g_per_cm3": {"mean": 1.526, "standard_error": 0.0, "cells": 5}, "youngs_modulus_gpa": {"mean": 66.695, "standard_error": 1.308, "cells": 5}, "refractive_index": {"mean": 2.565, "standard_error": 0.033, "cells": 2}, "mean_coordination": {"mean": 5.721, "standard_error": 0.021, "cells": 5}, "mean_bond_length_angstrom": {"mean": 1.841, "standard_error": 0.004, "cells": 5}, "formation_energy_ev_per_atom": {"mean": 0.075, "standard_error": 0.007, "cells": 5}, "pressure_gpa": {"mean": -1.521, "standard_error": 0.316, "cells": 5}, "reuss_lower_bound_on_youngs_modulus_gpa": 56.262, "neighbours": {"B": {"B": {"number": 5.043, "median_distance_angstrom": 1.794}, "H": {"number": 0.561, "median_distance_angstrom": 1.192}, "Si": {"number": 0.41, "median_distance_angstrom": 2.043}}, "H": {"B": {"number": 0.986, "median_distance_angstrom": 1.192}, "Si": {"number": 0.075, "median_distance_angstrom": 1.675}}, "Si": {"B": {"number": 2.655, "median_distance_angstrom": 2.043}, "H": {"number": 0.276, "median_distance_angstrom": 1.675}, "Si": {"number": 0.897, "median_distance_angstrom": 2.375}}}, "notes_on_the_results": {"remarks": ["At this density 1 of the 6 melts ended with a large hole, or with no network that runs through the cell in all three directions, and is left out.", "Cell 2 gave no ions' response. The learned potential, which proposes the ions' moves, kept sliding into other minima.", "Cell 4 gave no response to a field. Its gap in r²SCAN is under 0.25 eV, which is too narrow for a finite field.", "HSE06's highest filled and lowest empty levels at Γ, which may be a defect's, lie 1.22, 1.02, 0.51 eV apart in the cells. It puts the six levels on each side of the gap 0.53 eV further apart, on average, than r²SCAN does.", "The cells' own indices are 2.600, 2.535.", "These cells' mean spectrum absorbs at the index's wavelength (α is about 80,000 cm⁻¹), so that figure is the real part."]}, "run_times": ["melt and quenches on learned NEPs in LAMMPS, and an anneal on PET-MAD-S 1.6, 6 runs (127 to 132 atoms): 6,741 to 9,140 s each on 4 vCPUs (AMD EPYC).", "r²SCAN+rVV10 relaxation in VASP, 5 runs (127 to 132 atoms): 576 to 1,699 s each on 16 vCPUs (AMD EPYC, Intel Xeon).", "r²SCAN response to a field in VASP, 2 runs (127 to 130 atoms): 792 to 931 s each on 16 vCPUs (AMD EPYC).", "r²SCAN+rVV10 force constants in VASP, with no result: 570 s on 16 vCPUs (AMD EPYC).", "r²SCAN+rVV10 elastic constants in VASP, 5 runs (127 to 132 atoms): 668 to 1,396 s each on 16 vCPUs (AMD EPYC, Intel Xeon).", "HSE06 levels in VASP, 3 runs (127 to 132 atoms): 59 to 90 s each on 16 vCPUs (AMD EPYC).", "r²SCAN optical spectrum in VASP, 3 runs (127 to 132 atoms): 231 to 292 s each on 16 vCPUs (AMD EPYC).", "r²SCAN response to a field in VASP (again, by damped steps, as the Born charges had missed their sum rule) (130 atoms): 2,049 s on 16 vCPUs (AMD EPYC).", "r²SCAN+rVV10 force constants in VASP (130 atoms): 1,176 s on 16 vCPUs (Intel Xeon).", "r²SCAN response to a field in VASP, with no result: 66 s on 16 vCPUs (AMD EPYC)."]}